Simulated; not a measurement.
{"formula": "Sc3Fe2Si4", "space_group": "C2/m", "property": "magnetic moments under pressure", "method": {"name": "r²SCAN, from cells of slightly less and more volume with the shape and atoms relaxed, at 0 K", "program": "dft", "known_error": "In our tests of r²SCAN on three strongly magnetic metals, the net moment's fall with pressure was within 12% of the measured one in two of them, but three times too small in YFe₂, and in 29 crystals whose d ln m/d ln V was 1 or more, another meta-GGA found no magnetic order in half, and typically differed by a factor of two in the rest."}, "notes": ["The remaining notes are on the crystal's structure and ground state.", "r²SCAN puts the magnetic metals Cr, Fe and Co too low in energy beside many of their compounds, so one that has been made can seem unstable, most of all where that element is among its competing phases.", "r²SCAN can give a metal moments that are too large, or that the real one lacks, and can choose the wrong order."], "caution": "The crystal's structure or ground state is in some doubt; see the notes after the results.", "structure": {"cell": {"a": 9.889, "b": 3.973, "c": 7.594, "beta": 108.58}, "sites": [["Sc", "2a", 0, 0, 0], ["Sc", "4i", 0.3733, 0, 0.3092], ["Fe", "4i", 0.3201, 0, 0.6471], ["Si", "4i", 0.0948, 0, 0.4118], ["Si", "4i", 0.2816, 0, 0.9258]], "relaxed_in": "r²SCAN", "starting_structure": "a calculated one from the Alexandria database"}, "values": {"log_moment_slope_with_log_volume": 2.77, "hydrostatic_bulk_modulus_GPa": 110}, "ground_state": {"method": "r²SCAN", "program": "dft", "energy_above_hull_meV_per_atom": 50, "magnetic_order": "antiferromagnetic"}, "notes_on_the_results": {"notes": ["With 2% less and more volume (steps of 0.02 in ln V), and the shape and atoms relaxed, in the same magnetic order, the pressure changes by +2.28 and −2.12 GPa, which is a bulk modulus of 110 GPa. Each 1% of volume changes a by 0.39%, b by 0.23% and c by 0.35%, and the angles too.", "The integral of the spin density's size, which is 0.50 μB per atom, changes by −5.84% when squeezed and by +5.24% when stretched, so d ln m/d ln V is 2.77.", "The remaining notes are on the crystal's structure and ground state.", "In its magnetic order, a distortion shifts atoms by up to 0.02 Å, which is averaged out in the structure that is given."]}, "run_times": {"this_property": ["r²SCAN relaxation in a fixed cell, 9 runs (18 atoms, 384 k-points, spin-polarised): from 2.8 min (4 steps) to 6.4 min (2 steps) on 16 vCPUs, summing to 43 min."]}}